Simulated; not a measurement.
{"step": "Ru(dmpd)2* → Ru(CH3C(CH)CHC(CH2)CH3)(dmpd)* + H*", "covered_by": "dmpd*, 2 in the cell, or 1.2 a nm²", "abbreviations": {"dmpd": "2,4-dimethylpentadienyl, C7H11"}, "face": "Ru(10-15)", "about": "Part of a network of reactions for the thermal atomic layer deposition of Ru on itself. The slab was cut from the crystal at rev-vdW-DF2's lattice (a = 2.711, c = 4.276 Å), and is 7.2 Å thick, with its lowest 50% of atoms held. It has narrow (0001) terraces, between steps of both close-packed sorts. In rev-vdW-DF2's tests of this slab with Cl, CO and an adatom, a finer k-mesh than the energies' moved an energy of adsorption by up to 0.01 eV (0.6%), a wider cell (where the site was the same) by 0.01 eV (0.6%), and more held layers by 0.13 eV (7.0%), where the percentages are of those energies' mean size.", "method": "Plane-wave PAW DFT in our DFT code. rev-vdW-DF2 made the structures and vibrations, from starts that learned potentials proposed, and r²SCAN+rVV10, optB88-vdW and RPBE are single points on those structures. optB88-vdW is close kin to rev-vdW-DF2, so their agreement shows little. RPBE has no dispersion, so it binds large fragments too weakly, to the slab and to each other. A star marks what is adsorbed. Energies are electronic, with no zero-point energy unless they say so. PET-MAD ran with D3 dispersion. The slab is Ru100, with its lowest 50 atoms held, in a cell of 1.69 nm² by 25 Å, with a dipole correction. Its k-mesh is 2×2 shifted for structures and 2×2 shifted for energies, which are extrapolated from a Gaussian smearing of 0.2 eV. Each energy had a search for lower electronic states. rev-vdW-DF2's also tested for a magnet, and the other methods have spin only where it found one. In a bond or a structure the slab's atoms are marked (s) and the layer's (l), and z is from the slab's highest atom under the layer alone. Atoms count as bonded within 1.22 times the sum of their covalent radii plus 0.1 Å, and hollows of different stacking aren't told apart. Wavenumbers are with the slab held still, so by the reduced mass the stretch of a bond to one of its atoms is too low, by up to about half where that atom is much the lighter. The layer is held still too, so the stretch of a heavy atom's bond to one of its light atoms can be several times too low. The layer's copies are spectators, and whatever the equation names is added to them. Every structure has that same count, which stay whole on the slab but are arranged anew, and its energy is taken against the layer alone, as its own search arranged it, which needn't be the lowest way. What is added can squeeze the spectators into the rest of a small cell, which can cost more than on a wide face at this coverage. Only a metal atom that is added, bare or in a complex, may bond to spectators, and not if one of its ligands is their like. Any other bond to one counts as another species, and so as another step. Whether such a layer would form, or last at a process's temperature, isn't tested here. Each reactant and product is at its lowest found, in a cell of its own with the whole layer. But Ru(dmpd)2* was sought by landing the free molecule, so a lower form may lie behind a barrier. A path may pass through such a form, and the values still count from the given one.", "the_layer_alone_in_rev-vdW-DF2": {"copies_by_their_bonds": {"C to 1 Ru (×3); C to 2 Ru (×2)": 1, "C to 1 Ru (×2); C to 2 Ru (×3)": 1}}, "search": "The learned potential PET-MAD began 18 scans and 40 guesses with the bonds half made, tried tops in 112 further arrangements of the spectators, and refined the lowest. DFT tried 3 of its lowest paths, and a lower one may exist. Moves between sites, of the spectators too, are taken to be faster than the step.", "known_errors": ["Against 15 barriers of small molecules on Ru, Rh, Ir and NiAl, derived from measurements (three are those of functionals that match molecular beams, one of them RPBE), the mean absolute error was 0.41 eV (46% of the mean size) in rev-vdW-DF2, 0.50 (55%) in r²SCAN+rVV10, 0.35 (39%) in optB88-vdW and 0.16 (18%) in RPBE. On average rev-vdW-DF2 put the 7 from the gas 0.56 eV (77%) too low, the 5 splittings on the surface 0.29 eV (31%) too low and the 3 recombinations 0.28 eV (22%) too high. In rev-vdW-DF2, 29 differences between them of over 0.2 eV (0.87 on average) were 58% off, and 86% had the right sign. So rev-vdW-DF2 missed our pass mark (0.2 eV and 25%, with differences under 50% off and 85% right in sign). RPBE met it. Trends between faces are barely tested. No measured case had a halogen, a precursor or a large ligand, or was on Mo or a silicide.", "In all 26 whole reactions that were checked against tabulated enthalpies (of metal halides, carbonyls and RuO₄), all four methods put the way from the gaseous precursor to the film too far uphill, by a mean 1.6 to 1.9 eV a molecule (47% to 57% of the mean size). Their spread doesn't show this error, and how it's shared among the steps is unknown.", "That check is of clean faces. Among spectators only two values were checked, water's binding among O on Ru and CO's barrier to burning among O on Rh (with 0.44 of a layer, against the measured 0.5), and the mean absolute error was 0.18 eV (20% of the mean size) in rev-vdW-DF2, 0.33 (37%) in r²SCAN+rVV10, 0.18 (21%) in optB88-vdW and 0.27 (30%) in RPBE. These are too few for a pass.", "A lower arrangement may exist. A fragment that is no step's reactant has seldom had such a start.", "Of 161 random states and tops on covered faces, a search twice as long from another seed found one lower by over 0.1 eV for 29 (18%), by 1.12 eV at most, and only a higher one for 25. It found one for 1 of the 2 that had none.", "In 14 random cases with no spin in the narrower cells, VASP's r²SCAN+rVV10 gave the saddles' heights over their two ends within 0.008 eV of this program's on average (1.0% of their mean size), and 0.04 eV at worst."], "outcome": "The top is a saddle that was converged on DFT's forces, with a negative curvature along its mode. DFT relaxations from its two sides gave the structures before and after it. Those could stop at 0.05 eV/Å, so either may be a shelf and no true minimum.", "top_above_the_reactants_eV": {"covered": {"rev-vdW-DF2": 0.25, "r²SCAN+rVV10": 0.24, "optB88-vdW": 0.32, "RPBE": 0.26, "range": "0.08 eV, 30% of their mean size (0.08 eV without RPBE)"}, "clean": {"rev-vdW-DF2": 0.11, "r²SCAN+rVV10": 0.15, "optB88-vdW": 0.13, "RPBE": 0.09}}, "top_above_the_free_molecule_eV": {"covered": {"rev-vdW-DF2": -2.96, "r²SCAN+rVV10": -3.39, "optB88-vdW": -2.84, "RPBE": 1.24, "range": "4.63 eV, 178% of their mean size (0.55 eV without RPBE)", "signs": "differ, but only by RPBE's"}, "clean": {"rev-vdW-DF2": -4.65, "r²SCAN+rVV10": -5.3, "optB88-vdW": -4.37, "RPBE": -1.22}}, "rise_of_the_top_from_the_clean_face_eV": {"rev-vdW-DF2": 1.7, "r²SCAN+rVV10": 1.91, "optB88-vdW": 1.53, "RPBE": 2.46, "range": "0.93 eV, 49% of their mean size (0.38 eV without RPBE)", "signs": "agree"}, "entrance": "PET-MAD pressed the molecule through the layer onto the slab and lifted it off in several ways, and DFT relaxed only the highest point of the lowest one or two, with the height of its centre held and springs that keep its bonds from stretching far, which can raise it. A point whose layer then moved by over 0.8 Å is passed over, so the easiest way in may be lower. It lay 5.4 Å from the slab, and at 0.33 eV against the free molecule in rev-vdW-DF2. It was still 1.6 Å above the layer there, so that energy probably comes from bending the molecule or rearranging the layer, which weren't told apart. It may be a real cost of getting ready to bind, or may be the search's. The layer moved by up to 0.3 Å in that relaxation, so a point further in may lie higher.", "rates": {"about": "By transition-state theory, at kT/h over the highest in free energy of the top and the two sides, with no tunnelling, diffusion or count of equivalent paths. Where two fragments meet, a constant is per site, and is to be multiplied by both coverages. The adsorbate's atoms vibrate harmonically on a rigid slab, with imaginary modes and those under 50 cm⁻¹ raised to that, which understates the entropy of what is loosely bound. They leave out the layer's own vibrations and the entropy of its arrangements. The products apart have no energy here, so no rise to them is counted.", "°C": [200, 300, 400], "forward": {"rev-vdW-DF2_zero_point_change_to_the_top_eV": -0.08, "rev-vdW-DF2_prefactor_over_the_top_at_300_°C_per_s": "7.7e+12", "log10_rate_constant_per_s": {"rev-vdW-DF2": [11.0, 11.4, 11.6], "r²SCAN+rVV10": [11.1, 11.5, 11.7], "optB88-vdW": [10.2, 10.7, 11.1], "RPBE": [10.9, 11.3, 11.6], "range": [0.9, 0.8, 0.6], "range_without_RPBE": [0.9, 0.8, 0.6]}}, "from_the_gas": {"about": "Of an ideal gas that is trapped at every collision, and then either leaves or takes this step, on 15 sites a nm². It assumes a free way to where the path begins, which may be a ready hole in the layer, so the real chance may be orders of magnitude lower.", "collisions_per_site_and_s_at_10_Pa": [4700.0, 4300.0, 4000.0], "log10_chance_per_collision_if_the_way_in_is_free": {"rev-vdW-DF2": [0.0, 0.0, 0.0], "r²SCAN+rVV10": [0.0, 0.0, 0.0], "optB88-vdW": [0.0, 0.0, 0.0], "RPBE": [-16.5, -14.7, -13.4], "range": [16.5, 14.7, 13.4], "range_without_RPBE": [0.0, 0.0, 0.0]}}}, "in_rev-vdW-DF2": {"apart": {"Ru(dmpd)2*": "Ru to 5 Ru; C to 1 Ru (×6); H to 1 Ru (×3); C to 2 Ru", "H*": "H to 2 Ru"}, "along_the_path": {"before": {"eV_against_the_top_on_the_structures_mesh": -0.06, "parting_C2–H3_Å": 1.21, "bonded": "Ru to 5 Ru; C to 1 Ru (×6); H to 1 Ru (×3); C to 2 Ru"}, "top": {"eV_against_the_top_on_the_structures_mesh": 0.0, "parting_C2–H3_Å": 1.48, "bonded": "Ru to 5 Ru; C to 1 Ru (×6); H to 2 Ru; H to 1 Ru (×2); C to 2 Ru"}, "after": {"eV_against_the_top_on_the_structures_mesh": -0.07, "parting_C2–H3_Å": 1.94, "bonded": "Ru to 5 Ru; C to 1 Ru (×6); H to 3 Ru; H to 1 Ru (×2); C to 2 Ru"}}, "at_the_top": {"bonds_to_the_slab_Å": {"Ru1–Ru(s)": [2.68, 2.69, 2.72, 2.78, 2.8], "C2–Ru(s)": [2.13], "H3–Ru(s)": [1.84, 1.94], "C10–Ru(s)": [2.17], "C12–Ru(s)": [2.31], "C13–Ru(s)": [2.12], "C20–Ru(s)": [2.36], "H21–Ru(s)": [1.84], "C30–Ru(s)": [2.15], "C31–Ru(s)": [2.18, 2.35], "H33–Ru(s)": [1.96]}, "own_bonds_Å": {"Ru1–C2": 2.12, "Ru1–C5": 2.35, "C2–C5": 1.41, "C5–C6": 1.52, "C5–C10": 1.49, "C10–C12": 1.45, "C12–C13": 1.46, "C12–C16": 1.51, "Ru1–C20": 2.14, "C20–H21": 1.21, "Ru1–C23": 2.22, "C20–C23": 1.43, "C23–C24": 1.5, "Ru1–C28": 2.27, "C23–C28": 1.43, "C28–C30": 1.5, "C30–C31": 1.49, "C31–H33": 1.16, "C30–C34": 1.53}, "bader_charge_e": -1.04, "bader_charges_e": {"Ru1": 0.38, "C2": -0.31, "C5": -0.06, "C6": 0.03, "C10": -0.12, "C12": -0.1, "C13": -0.17, "C16": 0.01, "C20": -0.26, "C23": -0.07, "C24": 0.04, "C28": -0.12, "C30": -0.07, "C31": -0.25, "C34": 0.02}, "work_function_eV": {"the_layer_alone": 4.01, "with_it": 3.68}, "wavenumbers_cm-1": "547i 88 99 106 112 123 137 151 157 165 173 198 208 214 225 235 240 258 267 281 303 320 343 349 370 373 384 414 421 441 449 492 522 536 548 559 581 602 611 613 665 735 784 795 838 839 851 861 897 911 917 936 953 968 980 982 990 992 1006 1007 1018 1036 1064 1075 1116 1138 1160 1179 1215 1231 1284 1310 1331 1337 1342 1347 1352 1377 1382 1389 1403 1411 1415 1418 1419 1424 1432 1444 1445 1457 1750 2380 2861 2877 2895 2919 2922 2947 2953 2964 2970 2981 2984 2986 2990 2998 3027 3038 3043 3050 3085", "to_the_nearest_spectators_Å": ["H4–H(l) 1.65", "H15–H(l) 1.89"], "structure_Å": "Ru1 0.00 0.00 0.93; C2 -1.84 1.02 1.20; H3 -3.02 1.37 0.38; H4 -1.71 2.05 1.54; C5 -1.99 0.01 2.18; C6 -1.94 0.45 3.64; H7 -1.86 -0.40 4.32; H8 -2.89 0.97 3.88; H9 -1.12 1.16 3.84; C10 -2.80 -1.21 1.94; H11 -2.45 -2.09 2.48; C12 -4.24 -1.10 1.85; C13 -4.94 0.18 1.87; H14 -6.01 0.10 2.08; H15 -4.46 0.98 2.44; C16 -5.08 -2.31 2.17; H17 -4.60 -3.26 1.90; H18 -6.04 -2.26 1.64; H19 -5.28 -2.33 3.26; C20 1.31 -1.59 1.50; H21 2.47 -1.65 1.19; H22 0.97 -2.63 1.40; C23 1.03 -0.86 2.70; C24 0.48 -1.53 3.93; H25 1.28 -2.17 4.34; H26 -0.38 -2.19 3.71; H27 0.19 -0.81 4.70; C28 1.47 0.49 2.60; H29 1.14 1.19 3.39; C30 2.79 0.75 1.94; C31 2.98 2.13 1.41; H32 2.82 2.98 2.10; H33 4.09 2.25 1.14; C34 3.97 0.21 2.75; H35 3.84 -0.85 3.03; H36 4.08 0.79 3.69; H37 4.92 0.29 2.18; Ru(s) 0.60 0.32 -1.66; Ru(s) -1.99 0.48 -0.86; Ru(s) -0.69 -1.97 -0.93; Ru(s) 1.35 2.23 -0.03; Ru(s) 2.53 -0.21 0.03; Ru(s) -4.68 0.56 -0.20; Ru(s) -3.23 -1.76 -0.12; Ru(s) 3.80 2.05 -0.79; H(l) -0.93 3.31 2.26; H(l) -4.54 2.87 2.32"}}, "notes": ["In RPBE the reactant lies above the free molecule at this structure, so barriers and rates from that state mean little there."], "doubts": ["Some of these results are doubtful; see the notes after them."], "notes_on_the_results": {"doubts": ["In rev-vdW-DF2 2 of 5 starts of Ru(dmpd)2* didn't stay as they were. The lowest of those became Ru(CH3C(CH)CHC(CH2)CH3)(dmpd)* + H*, 0.56 eV below the given state, which may be short-lived.", "In rev-vdW-DF2 1 of 4 starts of Ru(dmpd)2* on the clean face didn't stay as they were. The lowest of those became Ru(CH3C(CH)CHC(CH2)CH3)(dmpd)* + H*, 0.27 eV below the given state, which may be short-lived."]}, "run_times": ["a search for a fragment's layers with the learned potential PET-MAD (190 atoms): 2,740 s on 16 vCPUs (AMD EPYC).", "anneals by molecular dynamics, and relaxations with a learned potential, and not DFT (136 atoms): 121 s on one shared H100.", "relaxations with a learned potential, and not DFT (136 atoms): 2 s on one shared H100.", "rev-vdW-DF2 relaxation of a slab in our DFT code, 4 runs (136 atoms): 371 to 714 s each on 16 vCPUs (AMD EPYC).", "rev-vdW-DF2 single point on a slab in our DFT code, with a search for lower electronic states, 3 runs (136 to 173 atoms): 202 to 2,230 s each on 16 vCPUs (AMD EPYC, Intel Xeon).", "a search for a fragment's poses with the learned potential PET-MAD (137 atoms): 2,494 s on 16 vCPUs (Intel Xeon).", "a search for a step's saddles with the learned potential PET-MAD, 2 runs (137 to 173 atoms): 2,697 to 3,190 s each on 16 vCPUs (AMD EPYC).", "a search for a fragment's poses among spectators with the learned potential PET-MAD (173 atoms): 2,909 s on 16 vCPUs (Intel Xeon).", "rev-vdW-DF2 search for a saddle and its ends in our DFT code, with the learned potential PET-MAD choosing the steps (173 atoms): 3,587 s on 16 vCPUs (Intel Xeon).", "r²SCAN+rVV10 single point on a slab in our DFT code, with a search for lower electronic states, 2 runs (136 to 173 atoms): 408 to 662 s each on 16 vCPUs (AMD EPYC, Intel Xeon).", "optB88-vdW single point on a slab in our DFT code, with a search for lower electronic states, 2 runs (136 to 173 atoms): 75 to 180 s each on 16 vCPUs (AMD EPYC, Intel Xeon).", "RPBE single point on a slab in our DFT code, with a search for lower electronic states, 2 runs (136 to 173 atoms): 61 to 82 s each on 16 vCPUs (AMD EPYC).", "rev-vdW-DF2 force constants of an adsorbate by finite differences in our DFT code, 7 runs (173 atoms): 1,201 to 3,989 s each on 16 vCPUs (AMD EPYC, Intel Xeon)."]}